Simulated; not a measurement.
{"formula": "Ca2MgAgN", "space_group": "P4/mmm", "property": "orbital make-up of the electronic states", "method": {"name": "r²SCAN, with Löwdin's projections of the states", "program": "our DFT code", "known_error": "In our tests on 61 crystals, our DFT code and VASP agreed within 0.05 eV on a centre and 1 point on a share nine times in ten, but another choice of orbitals often changes a share by 10 to 60% of itself, and typically moves a centre by 0.1 eV, or by 0.3 for an early metal's d and 0.7 for a metal's p."}, "notes": ["Our DFT code projects the states on free atoms' orbitals, made orthogonal by Löwdin's method, and our own script averages over energy, so counts and shares are approximate.", "A shell's centre is the mean energy of the middle 80% of its filled states, over all its element's atoms, and its marks are the means around their 10% and 90% points. Its count includes its share of the bonds, so a formally empty shell has one too.", "What a shell has below the lowest energy that is counted, as in the 2s bands of N, O and F, is left out, so its count can be short.", "Energies are from the Fermi level, and states are counted down to −12 eV. A shell may have gaps between its marks, so its centre is a mean and needn't be a level. Weight in a distant band can pull a mark far out, and the centre too.", "Densities of states are of both spins, and are converged to about 5%, except beside narrow peaks and in dips. Those at the Fermi level are averaged over about 0.1 eV, so beside a steep edge they take in its tail.", "The empty d shell of Ca is projected on for the shares, and not for the counts.", "The d shell of Ca is wide enough to take in part of the neighbours' states, so its weight at the Fermi level can be too high."], "caution": "Some of these results are doubtful; see the notes after them.", "structure": {"cell": {"a": 4.911, "c": 4.234}, "sites": [["Ca", "2e", 0, 0.5, 0.5], ["Mg", "1a", 0, 0, 0], ["Ag", "1c", 0.5, 0.5, 0], ["N", "1b", 0, 0, 0.5]], "relaxed_in": "r²SCAN", "starting_structure": "a calculated one from the Alexandria database"}, "values": {"filled_shells": {"Ag 4d": {"electrons_per_atom": 9.9, "centre_eV": -5.02, "lower_mark_eV": -5.2, "upper_mark_eV": -4.8}, "N 2p": {"electrons_per_atom": 4.9, "centre_eV": -2.73, "lower_mark_eV": -4.2, "upper_mark_eV": -1.7}}, "states_at_the_fermi_level_per_eV_per_atom": 0.44, "mean_states_per_eV_per_atom_in_ranges_from_the_fermi_level": {"−1.5 to 0 eV": 0.26, "−0.3 to 0 eV": 0.54, "0 to 0.3 eV": 0.46, "0 to 1.5 eV": 0.44}, "shares_at_the_fermi_level_percent": {"Ca 3d": 39, "N 2p": 8, "Ag 4d": 1, "the rest": 53}, "states_at_the_fermi_level_per_eV_per_atom_of_its_element": {"Ca 3d": 0.43, "Ag 4d": 0.017, "N 2p": 0.17}}, "ground_state": {"method": "r²SCAN", "program": "our DFT code", "energy_above_hull_meV_per_atom": 89, "magnetic_order": "none"}, "notes_on_the_results": {"notes": ["Within 1.5 eV of the Fermi level the density of states, per eV and atom and averaged over about 0.1 eV, is highest (0.59) at −0.20 eV. It stays above half of that from −0.58 to +1.43 eV. Within 1.5 eV of the Fermi level it is lowest (0.032) at the lower end of that range.", "The rest of the states lies in shells that aren't named, such as most elements' outer s, or in no orbital, as between the atoms. At the Fermi level it is so large that the named shells are a poor description. Most metals' empty p shells aren't projected on, so their neighbours' counts and shares take in part of that weight."]}, "run_times": {"this_property": ["Our DFT code, r²SCAN single point with density of states, 2 runs (5 atoms, 441 k-points, 3,136-point k-mesh for the density of states): 20 to 22 s each on 4 vCPUs (AMD EPYC).", "Of these, the runs added for the analysis of the shells (methods run: r²SCAN) used 80 vCPU-seconds.", "Of these, the runs added for the analysis of the Fermi level (methods run: r²SCAN) used 88 vCPU-seconds.", "A calculation may also rest on runs that weren't added for it."]}}